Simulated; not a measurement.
{"formula": "Rb2TbScTe4", "space_group": "P2/m", "property": "point defect", "of": {"defect": "Rb on Tb's site"}, "method": {"name": "r²SCAN+rVV10 supercell at one k-point, searched from several starting structures in PBEsol, corrected for its size, and set against HSE06's band edges", "program": "VASP 6.6.1, with our DFT code for the band edges and the permittivity, and pydefect 0.10.1 for the correction", "known_error": "This sort of defect wasn't checked systematically, but donors' levels deeper than 0.1 eV were 0.4 eV from measured ones on average, and anion vacancies' 0.6 eV, and localised holes were up to 0.8 eV too deep; formation energies were 0.5 eV off for Schottky and Frenkel pairs, nearly all in halides, and a like calculation of neutral oxygen vacancies was 0.8 eV off."}, "notes": ["Charges from 0 to −2 were calculated, in a supercell of 48 atoms whose images lie 9.8 Å apart. There, at one mean-value k-point, away from Γ, VASP relaxed eight defect structures with PBEsol, and then, with r²SCAN+rVV10, the best at each charge that the defect held. A relaxation stops, often at its first step in the second functional, once it is predicted to gain under 4 meV more in the first or 8 meV in the second, and that gain is counted. One that runs out of steps may have up to 50 meV left. The size correction (after Kumagai and Oba) uses a static permittivity of 7.8 to 15.7 by axis.", "Only the nearest neighbours are listed, so longer bonds may be left out.", "The remaining notes are on the crystal's structure and ground state.", "Tb is calculated as trivalent, with its 4f electrons held in the core, so their moment and levels are left out. Its PAW file is pslibrary's, regenerated with an added f projector that was set by agreement with VASP.", "The gap in r²SCAN+rVV10 is typically 20 to 30% too narrow, by our tests."], "caution": "Some of these results are doubtful; see the notes after them.", "structure": {"cell": {"a": 7.626, "b": 4.399, "c": 8.792, "beta": 106.77}, "sites": [["Rb", "1a", 0, 0, 0], ["Rb", "1e", 0.5, 0.5, 0], ["Tb", "1f", 0, 0.5, 0.5], ["Sc", "1g", 0.5, 0, 0.5], ["Te", "2m", 0.2438, 0, 0.6996], ["Te", "2n", 0.2789, 0.5, 0.3059]], "relaxed_in": "r²SCAN+rVV10", "starting_structure": "a calculated one from the Alexandria database"}, "values": {"host_band_gap_eV": 1.72, "stable_charges": [0, -1, -2], "further_charges_may_be_stable": true, "transition_levels": [{"charges": "0/-1", "above_valence_band_eV": null, "below_conduction_band_eV": null}, {"charges": "-1/-2", "above_valence_band_eV": 0.31, "below_conduction_band_eV": 1.41}], "formation_energy_with_fermi_level_at_valence_band_top_eV": {"0": null, "-1": 2.59, "-2": 2.9}, "formation_energy_with_fermi_level_in_mid_gap_eV": 1.18, "growth_for_these_energies": {"favours_the_defect": "most", "chemical_potentials_from_elements_at_0_K_eV": {"Rb": -1.83, "Tb": -4.33}, "in_equilibrium_with": ["the phases into which the crystal would decompose, in its place", "solid RbTbTe₂ (structure by analogy)", "solid Rb₂Te₂ from the Materials Project"]}, "opposite_growth": {"chemical_potentials_from_elements_at_0_K_eV": {"Rb": -0.58, "Tb": -0.86}, "in_equilibrium_with": ["the phases into which the crystal would decompose, in its place", "solid RbScTe₂ (structure by analogy)", "solid RbTbTe₂ (structure by analogy)", "solid ScTe from the Materials Project"], "adds_to_formation_energy_eV": 2.21}, "unpaired_electrons_outside_4f_shells": {"-1": 1, "-2": 0}}, "ground_state": {"method": "r²SCAN+rVV10", "program": "our DFT code", "energy_above_hull_meV_per_atom": 8, "magnetic_order_without_4f_moments": "none"}, "notes_on_the_results": {"notes": ["Aligned by the mean electrostatic potential, HSE06's valence-band top lies 0.19 eV below r²SCAN+rVV10's, and its conduction-band bottom 0.24 eV above r²SCAN+rVV10's, whose gap is 1.28 eV with the supercell's settings. Spin–orbit coupling is left out, and may narrow that gap by up to a few tenths of an eV. The 4f electrons of Tb are held in the core, so any band edge, level or trapping that they would bring is left out. Unless it is said below, a deep level stays put while those edges move, so its depth changes by that edge's shift.", "The level (0/−1) isn't given: a further hole may well be held like the one before it, but this method can't show how deeply. At the level (−1/−2) the hole is localised on a pair of Te that were 4.40 Å apart, though it is at the point of spreading. Its energy is taken from the orbital that it empties, in the distorted cell with that orbital filled, since r²SCAN would spread it out, and moves with the valence-band top from r²SCAN to HSE06. In our tests holes that spread this far over their neighbours came out 0.2 to 0.3 eV too deep in a cell of the usual size. So this acceptor may really be shallow. It isn't known whether the defect can turn positive.", "At a charge of −2, it has 6 Te at 3.30 to 3.34 Å, where Tb had 6 Te at 3.08 Å. At a charge of −1 the defect has the localised hole. It is shared by two Te, which close from 4.40 to 3.88 Å and hold 33% and 23% of its orbital.", "These energies put the crystal 8 meV per atom above its competing phases of other formulas, which is within the functional's error, so it is taken as level with them, which narrows the chemical potentials' range or fixes them.", "The following capture's numbers are only for information, and aren't settled, since the carrier is loosely trapped, and in GaN such a one's emission came out 0.8 eV too low. At a charge of −1 the defect can capture an electron from the conduction-band bottom, which frees 1.41 eV. The atoms then move, by 7.9 amu^½ Å in mass-weighted distance, and give 0.50 eV to phonons, so the emission peaks at 0.90 eV. Of that relaxation, 0.10 eV is the correction for the cell's size, mostly for the ions' polarisation beyond it. The motion and its forces are only those within the cell. By the forces that set off that motion, the phonons' mean energy is 14 meV, and so the Huang–Rhys factor is 35. That makes the band 0.20 eV wide at half its height in the cold, and 0.38 eV at 300 K. The two states' parabolas cross 0.41 eV up, which is the classical barrier to capture without light. Any error in HSE06's gap passes into these energies.", "These numbers aren't settled, and are only for information. With the Fermi level at the valence-band top, the formation energy came out at 2.55 eV or less at a charge of 0. A bound isn't a run's energy, but that of the next charge with a weakly bound carrier added.", "With the Fermi level less than 0.27 eV below the conduction-band bottom its energy is below zero, so it would form until it had pushed the Fermi level back."]}, "run_times": {"this_property": ["Our DFT code, r²SCAN single point, 2 runs (8 atoms): 7 s (36 k-points) and 17 s (140 k-points) on 4 vCPUs (Intel Xeon).", "Our DFT code, r²SCAN single point with band energies (8 atoms, 36 k-points, bands at 96 k-points): 14 s on 16 vCPUs (Intel Xeon).", "Our DFT code, r²SCAN single point with band energies, 2 runs (8 atoms): 12 s (36 k-points, bands at 21 k-points) and 13 s (72 k-points, bands at 4 k-points) on 4 vCPUs (Intel Xeon).", "Our DFT code, HSE06 single point with band energies (8 atoms, 48 k-points, bands at 1 k-point): 1.9 min on 16 vCPUs (Intel Xeon).", "Our DFT code, r²SCAN DFPT Γ-point phonons, permittivity and Born charges with their ground state (8 atoms, 80 k-points, 384-point k-mesh for the field's response in a reduced basis, 672-point k-mesh for the sum of the electric susceptibility): 9.0 min on 16 vCPUs (Intel Xeon).", "pydefect, finite-size charge corrections, 10 runs: 2 to 4 s each on 4 vCPUs (AMD EPYC), summing to 28 s.", "Its runs, timed or not, include those on the perfect crystal, and any on an element, but not those behind its hull of competing phases."]}}